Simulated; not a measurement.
{"formula": "NiPd14Te", "space_group": "Amm2", "property": "band gap", "method": {"name": "HSE06, without phonons or spin–orbit coupling", "program": "dft", "known_error": "In our tests HSE06 left no gap in two magnets that are measured to have one of about 1 eV or more."}, "notes": ["The calculation keeps the crystal's symmetry, so it could miss a gap that needs orbitals or charges to order, or atoms to pair.", "Spin–orbit coupling, which is left out, can open a gap in a partly filled 4d or 5d shell.", "The remaining notes are on the crystal's structure and ground state.", "r²SCAN can give a metal moments that are too large, or that the real one lacks, and can choose the wrong order."], "structure": {"cell": {"a": 9.083, "b": 5.602, "c": 9.504}, "sites": [["Ni", "2a", 0, 0, 0], ["Pd", "2b", 0.5, 0, 0.1493], ["Pd", "2b", 0.5, 0, 0.6518], ["Pd", "4c", 0.2499, 0, 0.826], ["Pd", "4c", 0.2558, 0, 0.3227], ["Pd", "4d", 0, 0.2485, 0.2569], ["Pd", "4e", 0.5, 0.2496, 0.9019], ["Pd", "8f", 0.2441, 0.248, 0.0737], ["Te", "2a", 0, 0, 0.504]], "relaxed_in": "r²SCAN", "starting_structure": "a calculated one from the Alexandria database"}, "values": {"band_gap_eV": 0.0}, "ground_state": {"method": "r²SCAN", "program": "dft", "energy_above_hull_meV_per_atom": 49, "band_gap_eV": 0.0, "band_gap_with_spin_orbit_eV": 0.0, "magnetic_order": "ferromagnetic"}, "notes_on_the_results": {"notes": ["Neither spin has a gap at the Fermi level in HSE06."]}, "run_times": {"this_property": ["HSE06 single point with band energies, 2 runs (16 atoms, 75 k-points, bands at 12 k-points, spin-polarised): 4.3 to 4.7 min each on 16 vCPUs (Intel Xeon).", "PBEsol+U single point, 2 runs (16 atoms, 16 k-points, spin-polarised): 16 to 19 s each on 4 vCPUs (AMD EPYC).", "PBEsol+U search for the lowest filling of the orbitals (16 atoms, 16 k-points, spin-polarised, light settings): 6.2 min on 4 vCPUs (AMD EPYC).", "Together these used 2.9 vCPU-hours."]}}